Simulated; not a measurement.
{"film": "Mo", "face": "Mo(110)", "precursor": "Mo(N(CH3)2)4", "co_reactants": ["O3", "H2"], "about": "A calculated cycle of thermal atomic layer deposition (ALD), in growth on one face of the film itself, so it says nothing of nucleation on another material. Its values are calculated, and use a measurement only where they say so. The precursor and the process may never have been tried, and volatility wasn't calculated. * marks an adsorbed species, (g) a gas and (s) a solid. Formulas show which atoms are joined, and no multiple bonds.", "caveat": "In rev-vdW-DF2's tests of this slab with Cl, CO and an adatom, a finer k-mesh than the energies' moved an energy of adsorption by up to 0.03 eV (1.5%), a wider cell (where the site was the same) by 0.02 eV (0.8%), and more held layers by 0.02 eV (0.9%), where the percentages are of those energies' mean size.", "series": ["Thermal ALD on Mo(110) with O3 and then H2, in which the metal's precursor changes", "Thermal ALD on Mo(110) from Mo(N(CH3)2)4, in which the co-reactant changes", "Thermal ALD from Mo(N(CH3)2)4 and O3 and then H2, in which the film or its face changes"], "conditions": "Mo(N(CH3)2)4 at 10 Pa for 2 s, then O3 at 100 Pa for 10 s, then H2 at 100 Pa for 10 s, each followed by 5 s in vacuum.", "method": {"slab": "The slab was cut from the crystal at rev-vdW-DF2's lattice (a = 3.149 Å), and is 6.7 Å thick, with its lowest 50% of atoms held.", "dft": "Plane-wave PAW DFT in our DFT code. Each adsorbed fragment and each step was calculated alone on a slab about 11 to 14 Å wide. Learned potentials proposed poses and paths, and rev-vdW-DF2 gave the structures and the adsorbates' harmonic vibrations. r²SCAN+rVV10, optB88-vdW and RPBE are single points on those. optB88-vdW is close kin to rev-vdW-DF2, so their agreement shows little. RPBE has no dispersion, and can leave a molecule unbound on those structures, which acts as a false barrier to its landing, so its kinetics means little for bulky precursors.", "network": "The steps were listed by rule: the loss of each ligand, the scissions of small fragments, chosen transfers of H and of ligands, and the ways to volatile products. A step outside that list may be faster. A metal complex or silane that any of our cycles doses is taken only in the pose in which it lands, even where a step makes it on the face. Some have a form that is lower by 0.2 to about 2 eV, so such a step can be far too slow. A larger ligand breaks down only by the one or two routes that a rough search with the learned potential PET-MAD found easiest, and takes H in one order. That choice matters: for one Ru precursor, adding other cycles' carbon fragments cut the growth 7 to 600 times, and the precursor's own deposition thousands of times.", "rates": "Harmonic transition-state theory, on the adsorbates' own modes less a saddle's lowest, with those under 50 cm⁻¹ raised to that, and ideal gases with their full entropy. There's no tunnelling, and equivalent paths count once. Diffusion and a molecule's landing in its adsorbed state are assumed to have no barrier. An atom joins or leaves a solid, with no barrier, as a bare adatom. On a flat face a lone one usually lies well above the solid, so the last ligand may leave more easily at a real step or island. A metal atom can also do so with one of the face's O, as at a kink, and in a further run with one halogen. Either can give etching, which may or may not be real. Where DFT's layers of a compound film's own elements, or of Al or Zn, gather into islands, atoms also pass straight between those and the solids, which can speed etching as well as growth, though a step's values are a lone adatom's. Other atoms first have to leave theirs.", "simulation": "Our own mean-field rate equations, with 15 sites a nm² and nothing fitted to measurements, ran from the clean face for up to 100 cycles. Residues can go on building up for thousands, so even a growth that isn't marked as still changing may later fall, or stop. By-products never return, one with a metal, Si or B but no C or H leaves no faster than its vapour pressure in that functional allows (where it isn't also a reactant, and the calculated solids and 100 Pa of O2 can make it up; RPBE's is often many powers of ten above the others', and can give false etching), and the face keeps its structure. In a cycle, residues stay on top and block the face, and a solid that their chemical potentials favour is only noted. The precursor was also run by itself, on the steps that all its cycles on this face share, and once more with its metal's carbides, nitrides, oxides and phosphides free to grow and one atomic layer of the film within reach. Any carbon of its own can also become graphite, with no barrier, in a third such run, and in no other. In those three its own O, and its N except on a nitride, are crowded as its other fragments are. No other solid has a surface of its own, so the model can miss the growth of an oxide that ends a real window. The cycles ended sooner only where they repeated exactly, or were very slow to integrate. Any others are marked as still changing if their deposit varied by over 5% plus 0.005 atoms a nm² in the last 30, unless they swing. A swing's mean can depend on the time steps. Bare foreign adatoms that are under 1e-20 a site name no solid, unless the face also holds islands of them, or bare carbon chains.", "crowding": "A fragment's binding weakens as in DFT's layers of it, or of one with the same two or more atoms other than H, and steeply beyond the densest, which a small cell can make too sharp for a large ligand. Any other, and NH3, is raised by the layer's spreading pressure times its van der Waals footprint, and if it's volatile by at most its binding. Any attraction in DFT's layers is left out, unless single atoms gather into islands. A gas with a calculated vapour pressure counts as volatile above 1e-4 Pa, a sharp switch that can itself start or stop the growth. Only this cycle's own layers lend their curves, so another cycle on this face may crowd the same fragment differently. A molecule that may lie on top of the layer takes almost no room, so one that evaporates slowly can pile up past a layer. A metal complex's saddle is raised as its reactants are, and any other by the mean of its two sides. There are no hydrogen bonds between unlike species, so NH3 and H2O are hindered too much. In 5678 of our rev-vdW-DF2 calculations of a fragment or a saddle in a layer of another, made after this rule was chosen, the mean rise was 0.52 eV, and 0.80 eV by this rule, whose mean error was 0.50 eV (77% of the rises' mean size). 40% of those layers were of O, CO, Cl or F, and 75% on pure metals. A full layer can jam, since a step's products need their whole size in it, which can give a false lack of growth. Growth can be very sensitive to those sizes: making one residue 7% smaller cut one cycle's a hundredfold, and giving fragments that differ only in H their own sizes, in place of one, moved some onsets by over 200 K, in several functionals alike. The model also assumes that H crowds only H, that bare metal atoms crowd only each other, that a co-reactant's own O, N, halogen, Si, B, Al or Zn species crowd only each other (but for O beside a halide or oxide precursor), and that all the rest crowd each other. In DFT's layers those groups do crowd each other. The assumption stands in for a real layer's defects and for reactions on top of it, so the groups' amounts can add up to more than a real face holds. One further run has a single group. Where a layer was calculated in two cells, and its lone fragment binds more strongly in the wider one than in the narrower, that gain is left out, as is any smaller repulsion."}, "checks_against_measurements": ["This model missed our pass mark against published processes (70% of each outcome right, and temperatures within 50 K, better than guessing their median and 75% in order). So did an earlier version, whose cases guided its changes. It ran at its own doses, on flat faces, and is fitted to no case, but wasn't built blind to any. Growth counted, self-limited or not, at any temperature that the paper tried, unless one foreign solid stayed favoured. The figures are rev-vdW-DF2's. Its new cases are too few for a pass. Of 6 processes that grew the metal, it grew it in 3, but all of those are just old cases with one more dose. In 6 that grew an oxide or a nitride, it grew no metal, but nothing else either. For 7 precursors, its temperatures of decomposition were a mean 219 K from the published ones (42% of the absolute temperature; +162 K with its sign), or 120 K (23%; +40 K) if their carbon can become graphite, against 85 K for guessing their median. Many of the published ones are only upper bounds, and one is disputed. On the old cases, which are no test of the changes, it grew the metal in 19 of the 24 that did (RPBE in 4, and rev-vdW-DF2 in 2 if every adsorbate crowds every other), and wrongly in 3 of the 11 that didn't. It was off by 78 K (16%; +58 K) in 18 lowest reported temperatures of growth, against 47 K for guessing, and by 267 K (50%; +255 K) in 8 of decomposition, or 126 K (24%; +37 K) with graphite, against 86 K. Temperatures outside 50 to 650 °C count as those ends, and without graphite 9 of the 15 precursors didn't decompose below 650 °C. Most of the processes that grew the metal burn the ligands of Ru, Rh or Ir, and none confirms the model's growth from a chloride, or of a silicide or an aluminide.", "Against the tabulated enthalpies of 26 whole reactions of 12 precursors (halides, carbonyls and RuO₄), for each molecule of precursor, the mean absolute error was 1.57 eV (47% of the mean size) in rev-vdW-DF2, 1.59 (47%) in r²SCAN+rVV10, 1.94 (57%) in optB88-vdW and 1.76 (52%) in RPBE. Every one was too far uphill in every method, so the methods' spread doesn't show this error. VASP repeated three of them in all but RPBE, and was a further 0.05 to 0.36 eV uphill (2% to 13% of the error). In rev-vdW-DF2, 93 differences between them of over 0.3 eV (5.1 on average) were 15% off, and 95% had the right sign. So rev-vdW-DF2 missed our pass mark (0.5 eV and 15%). For 3 that burn two precursors' ligands, the mean absolute error was 5.53 eV (8.9% of the mean size) in rev-vdW-DF2, 4.46 (7.1%) in r²SCAN+rVV10, 5.67 (9.1%) in optB88-vdW and 4.88 (7.8%) in RPBE. So rev-vdW-DF2 missed our pass mark (the same).", "Against 15 barriers of small molecules on Ru, Rh, Ir and NiAl, derived from measurements (three are those of functionals that match molecular beams, one of them RPBE), the mean absolute error was 0.41 eV (46% of the mean size) in rev-vdW-DF2, 0.50 (55%) in r²SCAN+rVV10, 0.35 (39%) in optB88-vdW and 0.16 (18%) in RPBE. On average rev-vdW-DF2 put the 7 from the gas 0.56 eV (77%) too low, the 5 splittings on the surface 0.29 eV (31%) too low and the 3 recombinations 0.28 eV (22%) too high. In rev-vdW-DF2, 29 differences between them of over 0.2 eV (0.87 on average) were 58% off, and 86% had the right sign. So rev-vdW-DF2 missed our pass mark (0.2 eV and 25%, with differences under 50% off and 85% right in sign). RPBE met it. Trends between faces are barely tested. No measured case had a halogen, a precursor or a large ligand, or was on Mo or a silicide.", "Against 9 binding energies of H, O and small molecules on Ru, Rh and Ir, derived from measurements, the mean absolute error was 0.33 eV (29% of the mean size) in rev-vdW-DF2, 0.49 (43%) in r²SCAN+rVV10, 0.33 (29%) in optB88-vdW and 0.29 (25%) in RPBE. In rev-vdW-DF2, all of them were too strong. RPBE's error is mostly that of NH₃ and two alkanes, which it binds too weakly or not at all. In rev-vdW-DF2, 7 differences between them of over 0.2 eV (0.61 on average) were 25% off, and 100% had the right sign. So rev-vdW-DF2 missed our pass mark (0.2 eV and 25%, with differences under 50% off and 85% right in sign). Trends between faces are barely tested. No measured case had a halogen, a precursor or a large ligand, or was on Mo or a compound."], "this_network": {"fragments": 71, "steps": {"with a saddle": 132, "with no saddle on their lowest proposed path": 3, "with an estimated top": 4, "dropped, since a fragment of theirs falls apart by itself": 1}, "layers": 17}, "how_steps_are_given": "Each functional's list is the reaction energy and the barrier (electronic, in eV), and log10 of the rate constant per second at 200, 300 and 400 °C. All are for the bare face, and count from reactants that lie apart, so crowding changes them. A rate is the constant times each reactant's coverage, and a landing's is for one site at its dose's pressure. The bonds and the prefactor are rev-vdW-DF2's, and the prefactor goes with the electronic barrier at 300 °C. The lists of fastest steps rank only scissions, chosen transfers and desorption, and not additions or most other reverse steps, which may be faster.", "cycle": {"simulation": "rev-vdW-DF2's at 450 °C", "outcome": "self-limited growth", "its last cycle's balance for each Mo atom, to two figures, without traces but with side reactions, which an endless supply of gas can make huge": "Mo(N(CH3)2)4(g) + 9.1e+07 O3(g) → Mo(s) + 7.6 CO2(g) + 0.36 CO(g) + 5.8 H2(g) + 0.28 N2(g) + 3.4 NO(g) + 1.4e+08 O2(g) + 6.2 H2O(g)", "doubt": "For its gases to leave at 450 °C, the model's crowding has to weaken their binding: NO's by at least 1.2 eV. On a real face they may stay, or react in another way.", "route": "One closed route along that cycle's net flows, for one unit of Mo. Others run beside it, so its net reaction needn't be the balance. On balance this route takes up no H2.", "net": {"reaction": "Mo(N(CH3)2)4(g) + 20/3 O3(g) → Mo(s) + 8 CO2(g) + 12 H2(g) + 4 NO(g)", "electronic energy, and free energy at 200, 300 and 400 °C with each gas at 1 bar, in eV": {"rev-vdW-DF2": [-33.74, -45.89, -47.97, -50.06], "r²SCAN+rVV10": [-35.52, -47.68, -49.75, -51.85], "optB88-vdW": [-34.26, -46.41, -48.49, -50.58], "RPBE": [-35.48, -47.64, -49.72, -51.81]}, "agreement": "The functionals agree on the sign at 300 °C, where they differ by up to 1.78 eV, or 4% of its mean size.", "by_other_methods": {"about": "Enthalpy at 298 K, partly from measurement. The gases and the solid's free atoms are in each method, in Gaussians, with rev-vdW-DF2's vibrations. The atoms condense by their elements' measured enthalpies of sublimation (CRC Handbook, 2000), and a compound forms from its elements in rev-vdW-DF2. It has no spin–orbit coupling, whose lowering of a heavy atom would put deposition further downhill. No rate or simulation uses it. Against the tabulated enthalpies of 12 reductions of gaseous halides and oxides by H₂, the mean absolute error was 0.46 eV (20% of the mean size) in ωB97M-V, 0.55 (23%) in ωB97M(2) and 0.35 (15%) in CCSD(T). So ωB97M-V missed our pass mark (0.5 eV and 15%). On the 26 reactions by which the slabs' methods were checked, the mean absolute error was 0.72 eV (21% of the mean size) in ωB97M-V, 0.85 (25%) in ωB97M(2) and 0.32 (9.4%) in CCSD(T). On the 3 that burn ligands, the mean absolute error was 1.68 eV (2.7% of the mean size) in ωB97M-V, 1.68 (2.7%) in ωB97M(2) and 0.32 (2.1%) in CCSD(T) (on the 1 that gave a value). No scored case had Rh or Ir.", "enthalpy_at_25_°C_eV": {"CCSD(T)": -40.28, "ωB97M-V": -41.54, "ωB97M(2)": -41.43}}}, "doses": [{"dose": "Mo(N(CH3)2)4", "sum": "Mo(N(CH3)2)4(g) → Mo(s) + 12 H2(g) + 8 C* + 4 N*", "steps": [{"step": "Mo(N(CH3)2)4(g) → Mo(N(CH3)2)4*", "rev-vdW-DF2": [-4.01, 0.0, 3.7, 3.6, 3.6], "r²SCAN+rVV10": [-4.4, 0.0, 3.7, 3.6, 3.6], "optB88-vdW": [-3.98, 0.0, 3.7, 3.6, 3.6], "RPBE": [-0.48, 0.0, -0.5, -1.3, -1.8]}, {"step": "Mo(N(CH3)2)4* → Mo(N(CH3)2)3* + N(CH3)2*", "rev-vdW-DF2": [-1.55, 0.05, 12.4, 12.5, 12.6], "r²SCAN+rVV10": [-1.57, 0.05, 12.4, 12.5, 12.5], "optB88-vdW": [-1.57, 0.04, 12.5, 12.6, 12.6], "RPBE": [-2.1, 0.0, 13.0, 13.1, 13.1], "bonds_at_the_saddle": "Mo–N 2.77 Å", "log10_prefactor": 12.9}, {"step": "Mo(N(CH3)2)3* → Mo(N(CH3)2)2* + N(CH3)2*", "rev-vdW-DF2": [-0.82, 0.54, 7.4, 8.4, 9.0], "r²SCAN+rVV10": [-0.87, 0.54, 7.3, 8.3, 9.0], "optB88-vdW": [-0.78, 0.54, 7.3, 8.3, 9.0], "RPBE": [-0.64, 0.5, 7.8, 8.7, 9.3], "bonds_at_the_saddle": "Mo–N 2.90 Å", "log10_prefactor": 13.1}, {"step": "Mo(N(CH3)2)2* → Mo(CH3NCH2)(N(CH3)2)* + H*", "rev-vdW-DF2": [-0.77, 0.82, 5.5, 6.7, 7.5], "r²SCAN+rVV10": [-0.88, 0.84, 5.3, 6.5, 7.4], "optB88-vdW": [-0.64, 0.95, 4.1, 5.6, 6.6], "RPBE": [-0.55, 1.03, 3.3, 4.9, 6.0], "bonds_at_the_saddle": "C–H 1.37 Å", "log10_prefactor": 13.9}, {"step": "Mo(CH3NCH2)(N(CH3)2)* → Mo(N(CH3)2)* + CH3NCH2*", "rev-vdW-DF2": [0.54, 0.98, 2.6, 4.5, 5.8], "r²SCAN+rVV10": [0.56, 1.04, 2.1, 4.0, 5.3], "optB88-vdW": [0.53, 0.95, 2.9, 4.7, 6.0], "RPBE": [0.47, 0.94, 3.2, 4.9, 6.1], "bonds_at_the_saddle": "Mo–N 2.92 Å", "log10_prefactor": 13.1}, {"step": "Mo(N(CH3)2)* → Mo* + N(CH3)2*", "rev-vdW-DF2": [-0.13, 0.48, 7.9, 8.7, 9.4], "r²SCAN+rVV10": [-0.15, 0.46, 8.1, 9.0, 9.5], "optB88-vdW": [-0.12, 0.48, 7.9, 8.7, 9.3], "RPBE": [-0.07, 0.55, 7.1, 8.1, 8.8], "bonds_at_the_saddle": "Mo–N 2.54 Å", "log10_prefactor": 13.0}, {"step": "N(CH3)2* → CH3NCH2* + H*", "times": "3", "rev-vdW-DF2": [-0.8, 0.67, 7.1, 8.1, 8.8], "r²SCAN+rVV10": [-0.91, 0.65, 7.3, 8.3, 8.9], "optB88-vdW": [-0.7, 0.78, 5.9, 7.1, 8.0], "RPBE": [-0.68, 0.76, 6.1, 7.3, 8.1], "bonds_at_the_saddle": "C–H 1.40 Å", "log10_prefactor": 14.0}, {"step": "CH3NCH2* → CH3NCH* + H*", "times": "4", "rev-vdW-DF2": [-0.65, 0.35, 10.7, 11.2, 11.5], "r²SCAN+rVV10": [-0.75, 0.35, 10.7, 11.2, 11.5], "optB88-vdW": [-0.62, 0.38, 10.4, 10.9, 11.3], "RPBE": [-0.59, 0.38, 10.4, 10.9, 11.3], "bonds_at_the_saddle": "C–H 1.55 Å", "log10_prefactor": 14.3}, {"step": "CH3NCH* → CH3N* + CH*", "times": "4", "rev-vdW-DF2": [-1.0, 0.79, 5.2, 6.6, 7.6], "r²SCAN+rVV10": [-1.09, 0.85, 4.6, 6.1, 7.2], "optB88-vdW": [-1.04, 0.75, 5.6, 7.0, 7.9], "RPBE": [-1.05, 0.79, 5.2, 6.6, 7.6], "bonds_at_the_saddle": "C–N 1.96 Å", "log10_prefactor": 13.5}, {"step": "CH3N* → CH2N* + H*", "times": "4", "rev-vdW-DF2": [-0.17, 0.48, 8.4, 9.0, 9.5], "r²SCAN+rVV10": [-0.22, 0.47, 8.4, 9.0, 9.5], "optB88-vdW": [-0.12, 0.54, 7.6, 8.4, 9.0], "RPBE": [-0.05, 0.58, 7.2, 8.1, 8.7], "bonds_at_the_saddle": "C–H 1.56 Å", "log10_prefactor": 13.2}, {"step": "CH2N* → HCN* + H*", "times": "4", "rev-vdW-DF2": [-0.71, 0.38, 10.4, 10.9, 11.2], "r²SCAN+rVV10": [-0.86, 0.31, 11.2, 11.5, 11.8], "optB88-vdW": [-0.62, 0.48, 9.3, 10.0, 10.5], "RPBE": [-0.59, 0.49, 9.3, 9.9, 10.4], "bonds_at_the_saddle": "C–H 1.35 Å", "log10_prefactor": 14.2}, {"step": "HCN* → CN* + H*", "times": "4", "rev-vdW-DF2": [-0.12, 1.12, 2.9, 4.8, 6.1], "r²SCAN+rVV10": [-0.18, 1.14, 2.7, 4.6, 5.9], "optB88-vdW": [-0.11, 1.14, 2.7, 4.6, 5.9], "RPBE": [-0.08, 1.16, 2.5, 4.4, 5.8], "bonds_at_the_saddle": "C–H 1.65 Å", "log10_prefactor": 14.6}, {"step": "CN* → C* + N*", "times": "4", "rev-vdW-DF2": [-0.51, 1.45, -1.8, 0.8, 2.7], "r²SCAN+rVV10": [-0.58, 1.51, -2.5, 0.3, 2.2], "optB88-vdW": [-0.52, 1.43, -1.6, 1.0, 2.8], "RPBE": [-0.43, 1.41, -1.4, 1.2, 3.0], "bonds_at_the_saddle": "C–N 1.88 Å", "log10_prefactor": 13.6}, {"step": "CH* → C* + H*", "times": "4", "rev-vdW-DF2": [-0.01, 1.11, 2.3, 4.2, 5.5], "r²SCAN+rVV10": [-0.03, 1.18, 1.5, 3.5, 4.9], "optB88-vdW": [0.04, 1.17, 1.6, 3.6, 5.0], "RPBE": [0.16, 1.24, 0.9, 3.0, 4.5], "bonds_at_the_saddle": "C–H 1.53 Å", "log10_prefactor": 13.9}, {"step": "2 H* → H2*, with no saddle by assumption", "times": "12", "note": "Many starts of H2* fell apart as they relaxed on the learned potential PET-MAD, so the simulation lets it split and rejoin with no saddle, beside any path that has one. DFT didn't test that.", "reaction_energy_eV": {"rev-vdW-DF2": 1.01, "r²SCAN+rVV10": 1.13, "optB88-vdW": 0.99, "RPBE": 0.95}}, {"step": "H2* → H2(g)", "times": "12", "rev-vdW-DF2": [0.4, 0.4, 10.5, 11.1, 11.6], "r²SCAN+rVV10": [0.49, 0.49, 9.5, 10.3, 10.9], "optB88-vdW": [0.35, 0.35, 11.0, 11.6, 11.9], "RPBE": [0.21, 0.21, 12.6, 12.8, 13.0], "log10_prefactor": 14.7}, {"step": "Mo* → Mo(s)", "reaction_energy_eV": {"rev-vdW-DF2": -1.12, "r²SCAN+rVV10": -1.18, "optB88-vdW": -1.03, "RPBE": -0.99}}]}, {"dose": "O3", "sum": "20/3 O3(g) + 8 C* + 4 N* → 8 CO2(g) + 4 NO(g)", "steps": [{"step": "O3(g) → 3 O*", "times": "20/3", "note": "No minimum was found for O3*, whose pieces stand for it.", "rev-vdW-DF2": [-14.06, 0.0, 5.1, 5.0, 5.0], "r²SCAN+rVV10": [-15.0, 0.0, 5.1, 5.0, 5.0], "optB88-vdW": [-14.25, 0.0, 5.1, 5.0, 5.0], "RPBE": [-12.78, 0.0, 5.1, 5.0, 5.0]}, {"step": "C* + O* → CO*", "times": "8", "rev-vdW-DF2": [1.73, 2.56, -13.8, -9.0, -5.7], "r²SCAN+rVV10": [1.88, 2.79, -16.1, -11.0, -7.4], "optB88-vdW": [1.71, 2.54, -13.5, -8.8, -5.5], "RPBE": [1.4, 2.42, -12.3, -7.8, -4.7], "bonds_at_the_saddle": "C–O 1.88 Å", "log10_prefactor": 13.5}, {"step": "CO* + O* → CO2*", "times": "8", "rev-vdW-DF2": [1.47, 1.74, -5.9, -2.7, -0.4], "r²SCAN+rVV10": [1.56, 1.86, -7.2, -3.8, -1.3], "optB88-vdW": [1.51, 1.76, -6.1, -2.8, -0.5], "RPBE": [1.58, 1.77, -6.2, -2.9, -0.6], "bonds_at_the_saddle": "C–O 1.66 Å", "log10_prefactor": 12.6}, {"step": "CO2* → CO2(g)", "times": "8", "rev-vdW-DF2": [1.55, 1.55, 0.1, 3.0, 5.0], "r²SCAN+rVV10": [1.77, 1.77, -2.2, 1.0, 3.3], "optB88-vdW": [1.54, 1.54, 0.2, 3.1, 5.1], "RPBE": [0.58, 0.58, 10.5, 11.6, 12.3], "log10_prefactor": 16.7}, {"step": "N* + O* → NO*", "times": "4", "note": "Its lowest proposed path had no saddle. Any further barrier is the height of a pose on that path over the lowest one.", "rev-vdW-DF2": [3.16, 3.16, -20.5, -14.5, -10.3], "r²SCAN+rVV10": [3.37, 3.37, -22.7, -16.3, -11.9], "optB88-vdW": [3.22, 3.22, -21.1, -15.0, -10.7], "RPBE": [3.12, 3.12, -20.1, -14.2, -10.0], "log10_prefactor": 13.3}, {"step": "NO* → NO(g)", "times": "4", "rev-vdW-DF2": [3.82, 3.82, -23.5, -16.5, -11.5], "r²SCAN+rVV10": [3.96, 3.96, -24.9, -17.7, -12.6], "optB88-vdW": [3.8, 3.8, -23.2, -16.2, -11.4], "RPBE": [2.97, 2.97, -14.3, -8.9, -5.1], "log10_prefactor": 17.2}]}]}, "competing_reactions": {"fastest_steps_of_each_reactant_and_ligand": {"Mo(N(CH3)2)4*": [{"step": "Mo(N(CH3)2)4* → Mo(N(CH3)2)3* + N(CH3)2*", "values": "as above"}, {"step": "Mo(N(CH3)2)4* → Mo(CH3NCH2)(N(CH3)2)3* + H*", "rev-vdW-DF2": [-1.2, 0.39, 10.0, 10.6, 10.9], "r²SCAN+rVV10": [-1.3, 0.44, 9.6, 10.2, 10.6], "optB88-vdW": [-1.07, 0.45, 9.4, 10.0, 10.5], "RPBE": [-1.12, 0.21, 11.9, 12.1, 12.3], "bonds_at_the_saddle": "C–H 1.51 Å", "log10_prefactor": 14.0}, {"step": "Mo(N(CH3)2)4* + O* → Mo(CH3NCH2)(N(CH3)2)3* + OH*", "rev-vdW-DF2": [-0.09, 1.25, 1.9, 3.9, 5.4], "r²SCAN+rVV10": [-0.13, 1.31, 1.2, 3.4, 4.9], "optB88-vdW": [0.04, 1.38, 0.5, 2.8, 4.4], "RPBE": [-0.01, 1.34, 0.9, 3.1, 4.7], "bonds_at_the_saddle": "C–H 1.48 Å, H–O 1.24 Å", "log10_prefactor": 14.9}, {"step": "Mo(N(CH3)2)4* → Mo(N(CH3)2)4(g)", "rev-vdW-DF2": [4.01, 4.01, -20.4, -13.1, -7.9], "r²SCAN+rVV10": [4.4, 4.4, -24.6, -16.5, -10.9], "optB88-vdW": [3.98, 3.98, -20.1, -12.8, -7.7], "RPBE": [0.48, 0.48, 13.0, 13.1, 13.1], "log10_prefactor": 22.2}], "H2*": [{"step": "H2* → 2 H*", "rev-vdW-DF2": [-1.01, 0.07, 12.9, 12.9, 13.0], "r²SCAN+rVV10": [-1.13, 0.05, 13.0, 13.1, 13.1], "optB88-vdW": [-0.99, 0.09, 12.7, 12.8, 12.8], "RPBE": [-0.95, 0.07, 12.9, 12.9, 12.9], "bonds_at_the_saddle": "H–H 1.02 Å", "log10_prefactor": 13.5}, {"step": "H2* → H2(g)", "values": "as above"}], "N(CH3)2*": [{"step": "N(CH3)2* → CH3NCH2* + H*", "values": "as above"}]}, "the_precursor_alone": {"about": "One dose and purge of the precursor on the clean face at 400 °C, in rev-vdW-DF2's simulation.", "gases_given_off_less_taken_up_per_nm2": {"H2(g)": 12, "Mo(N(CH3)2)4(g)": -1.0, "N2(g)": 0.11}, "left_on_each_nm2": {"N*": 3.9, "C2*": 3.8, "C*": 0.65}, "one_of_its_routes": "Mo(N(CH3)2)4(g) → Mo(s) + 12 H2(g) + 4 C2* + 4 N*", "steps": [{"step": "Mo(N(CH3)2)4(g) → Mo(N(CH3)2)4*", "values": "as above"}, {"step": "Mo(N(CH3)2)4* → Mo(N(CH3)2)3* + N(CH3)2*", "values": "as above"}, {"step": "Mo(N(CH3)2)3* → Mo(N(CH3)2)2* + N(CH3)2*", "values": "as above"}, {"step": "Mo(N(CH3)2)2* → Mo(CH3NCH2)(N(CH3)2)* + H*", "values": "as above"}, {"step": "Mo(CH3NCH2)(N(CH3)2)* → Mo(N(CH3)2)* + CH3NCH2*", "values": "as above"}, {"step": "Mo(N(CH3)2)* → Mo* + N(CH3)2*", "values": "as above"}, {"step": "N(CH3)2* → CH3NCH2* + H*", "times": "3", "values": "as above"}, {"step": "CH3NCH2* → CH3NCH* + H*", "times": "4", "values": "as above"}, {"step": "CH3NCH* → CH3N* + CH*", "times": "4", "values": "as above"}, {"step": "CH3N* → CH2N* + H*", "times": "4", "values": "as above"}, {"step": "CH2N* → HCN* + H*", "times": "4", "values": "as above"}, {"step": "HCN* → CN* + H*", "times": "4", "values": "as above"}, {"step": "CN* → C* + N*", "times": "4", "values": "as above"}, {"step": "CH* → C* + H*", "times": "4", "values": "as above"}, {"step": "2 C* → C2*", "times": "4", "rev-vdW-DF2": [-0.13, 1.65, -4.3, -1.3, 0.9], "r²SCAN+rVV10": [-0.1, 1.72, -5.0, -1.9, 0.4], "optB88-vdW": [-0.21, 1.57, -3.5, -0.6, 1.4], "RPBE": [-0.35, 1.39, -1.5, 1.1, 2.8], "bonds_at_the_saddle": "C–C 2.06 Å", "log10_prefactor": 13.2}, {"step": "2 H* → H2*, with no saddle by assumption", "times": "12", "values": "as above"}, {"step": "H2* → H2(g)", "times": "12", "values": "as above"}, {"step": "Mo* → Mo(s)", "values": "as above"}]}, "by_thermodynamics": {"about": "Each reactant's most favourable overall reaction by itself or with the film, whatever its rate, among the calculated solids and this network's gases, by rev-vdW-DF2's free energy at 300 °C.", "Mo(N(CH3)2)4": {"reaction": "23 Mo(s) + Mo(N(CH3)2)4(g) → 8 Mo2C(s) + 4 Mo2N(s) + 12 H2(g)", "electronic energy, and free energy at 200, 300 and 400 °C with each gas at 1 bar, in eV": {"rev-vdW-DF2": [-6.61, -15.47, -16.73, -18.03], "r²SCAN+rVV10": [-4.98, -13.84, -15.09, -16.4], "optB88-vdW": [-6.14, -14.99, -16.25, -17.55], "RPBE": [-2.38, -11.24, -12.49, -13.79]}, "agreement": "The functionals agree on the sign at 300 °C, where they differ by up to 4.24 eV, or 28% of its mean size."}, "O3": {"reaction": "3/2 Mo(s) + O3(g) → 3/2 MoO2(s)", "electronic energy, and free energy at 200, 300 and 400 °C with each gas at 1 bar, in eV": {"rev-vdW-DF2": [-10.72, -9.65, -9.43, -9.23], "r²SCAN+rVV10": [-11.53, -10.45, -10.24, -10.03], "optB88-vdW": [-11.21, -10.13, -9.92, -9.71], "RPBE": [-9.26, -8.18, -7.97, -7.76]}, "agreement": "The functionals agree on the sign at 300 °C, where they differ by up to 2.27 eV, or 24% of its mean size."}, "H2": "none"}, "decomposition_in_the_gas": {"method": "Single points in Gaussian bases in our DFT code, on PBE0-D3(BJ) structures, for the single steps that a search with the learned potential OrbMol-v2 found likeliest. Saddles have transition-state theory's rates, and bonds that break without one a ceiling, from rejoining at every collision. The rates are for 10 Pa of the vapour in 100 Pa of N2, and are forward ones alone, so less is lost where the products rejoin. Surfaces, chains and routes of several steps aren't counted, and can be far faster. Against 5 measured rates of silanes' and aluminium alkyls' eliminations at high pressure, the rates were off by a mean factor of 18.1 in ωB97M-V, 19.8 in PBE0-D3(BJ) and 86.0 in r²SCAN-D4. As free-energy barriers, in ωB97M-V, 8 differences between them of over 0.2 eV (0.68 on average) were 29% off, and 100% had the right sign. So ωB97M-V missed our pass mark (tenfold, with differences under 50% off and 85% right in sign). No transition metal's rate was checked, nor the slowing at low pressure. These rates aren't in the simulation.", "Mo(N(CH3)2)4": {"fastest_at_400_°C": "Mo(N(CH3)2)4 → Mo(N(CH3)2)3(CH3N) + CH3", "log10 of a ceiling on the calculated channels' forward rate per second at 200, 300 and 400 °C": {"ωB97M-V": [-1.0, 2.5, 5.1], "PBE0-D3(BJ)": [0.7, 4.1, 6.2], "r²SCAN-D4": [4.8, 6.6, 6.8], "ωB97M(2)": [0.7, 4.1, 6.2]}}, "O3": {"fastest_at_400_°C": "O3 → O2 + O", "log10 of a ceiling on the calculated channels' forward rate per second at 200, 300 and 400 °C": {"ωB97M-V": [0.5, 1.8, 2.7], "PBE0-D3(BJ)": [0.5, 1.8, 2.7], "r²SCAN-D4": [-1.4, 0.2, 1.4], "ωB97M(2)": [0.3, 1.6, 2.5], "CCSD(T)": [-1.6, 0.1, 1.3]}}, "H2": {"fastest_at_400_°C": "H2 → 2 H", "log10 of a ceiling on the calculated channels' forward rate per second at 200, 300 and 400 °C": {"ωB97M-V": [-39.8, -31.6, -25.8], "PBE0-D3(BJ)": [-38.0, -30.1, -24.5], "r²SCAN-D4": [-39.4, -31.3, -25.6], "ωB97M(2)": [-39.8, -31.6, -25.8], "CCSD(T)": [-40.2, -31.9, -26.1]}}}}, "simulated_growth": {"about": "Simulated every 25 °C. Growth is the metal's atoms a nm² in the last cycle, and counts from 0.15. It's unlimited, as in chemical vapour deposition, if it's over 30 or if a dose of the precursor by itself still deposits over a quarter as much after 200 to 1,900 s of it, on the shared steps, which lack any traps or routes that this cycle's add. That deposit may then still be changing, by tenfold or more. What one reactant deposits otherwise is named at about that share, and etching is a net loss of the metal. Such rates assume an endless supply of gas. Self-limited growth needn't be saturated, since the cycle may clear the residues that stop a reactant by itself. A window is where growth is self-limited, the metal's share of the deposit is within 9 at.% of the film's, the precursor doesn't go on depositing with its residues, and no foreign solid is named. One is named only if it's favoured at the end of every dose (in unlimited growth, of the precursor's), among the elements and the incomplete set of compounds, nearly all binary, that were calculated. The face also has to hold over one atom a nm² of each of its foreign elements, even if only in whole ligands, so a solid may be favoured within a window too. Of several, the one that gains most for each of its atoms is named, though another may be more stable. All four functionals put every checked deposition from a halide, a carbonyl or RuO4 too far uphill, by about half of its enthalpy's mean size, so a lack of growth, or etching, may be false even where they agree.", "doubt": "The precursor's carbon has no sink in the model's main runs, so any that stays shuts the face, and limits the growth by assumption. A lack of deposition by the precursor alone, or a window's upper end, is therefore no sign that it's stable. In the other limit, if its carbon can also become graphite with no barrier, which may be too easy, the precursor alone first goes on depositing at 525 °C in rev-vdW-DF2. Only bare C atoms and chains become graphite, so any other fragments can jam the face, and delay that by over 100 K. Near or below the simulated amounts of O*, DFT's layers rebuild the face or react, so their saturation is unsure, and a real face may go on reacting.", "rev-vdW-DF2": {"outcomes": {"50 to 375 °C": "no growth of Mo, with solid MoO2 favoured", "400 to 425 °C": "no growth of Mo", "450 to 650 °C": "self-limited growth"}, "°C": [100, 150, 200, 250, 300, 350, 400], "Mo in a cycle": [0, 0, 0, 0, 0.017, 0.088, 0.12], "Mo from the precursor alone, with no sink for its carbon": [0, 0, 0, 0, 0, 0, 0], "Mo from the precursor alone, if its residues can form solids, and its carbon graphite, with no barrier": [0.0064, 0, 0, 0, 0, 0, 0], "C left in broken ligands by its first dose": [9.6, 9.5, 8.9, 8.9, 8.8, 8.6, 8.3], "at_400_°C_where_the_cycles_give_no_growth": {"left_on_each_nm2": {"O*": 14, "N*": 7.0}}}, "r²SCAN+rVV10": {"outcomes": {"50 to 400 °C": "no growth of Mo, with solid MoO2 favoured", "425 to 525 °C": "no growth of Mo", "550 to 650 °C": "self-limited growth"}, "°C": [100, 150, 200, 250, 300, 350, 400], "Mo in a cycle": [0, 0, 0, 0, 0, 0.021, 0.047], "Mo from the precursor alone, with no sink for its carbon": [0, 0, 0, 0, 0, 0, 0], "Mo from the precursor alone, if its residues can form solids, and its carbon graphite, with no barrier": [0, 0, 0, 0, 0, 0, 0], "C left in broken ligands by its first dose": [8.2, 11, 9.1, 8.9, 8.9, 8.8, 8.7], "at_400_°C_where_the_cycles_give_no_growth": {"left_on_each_nm2": {"O*": 14, "N*": 7.6}, "most_limiting_step": "O3(g) → 3 O*, in the dose and purge of O3. Its barrier on the bare face is 0.00 eV. Made ten times faster both ways, it raises the growth a few cycles later from 0.047 to 0.085, the most of 31 tried that pile up no residue. Over the last 20 of 200 more cycles the mean growth is 0.085 with that haste, and 0.047 without."}}, "optB88-vdW": {"outcomes": {"50 to 375 °C": "no growth of Mo, with solid MoO2 favoured", "400 °C": "no growth of Mo", "425 to 650 °C": "self-limited growth"}, "°C": [100, 150, 200, 250, 300, 350, 400], "Mo in a cycle": [0, 0, 0, 0, 0, 0.1, 0.14], "Mo from the precursor alone, with no sink for its carbon": [0, 0, 0, 0, 0, 0, 0], "Mo from the precursor alone, if its residues can form solids, and its carbon graphite, with no barrier": [0.027, 0, 0, 0, 0, 0, 0], "C left in broken ligands by its first dose": [10, 9.2, 8.9, 8.9, 8.8, 8.6, 8.1], "at_400_°C_where_the_cycles_give_no_growth": {"left_on_each_nm2": {"O*": 14, "N*": 6.8}}}, "RPBE": {"outcomes": {"50 to 375 °C": "no growth of Mo, with solid Mo4O11 favoured", "400 to 650 °C": "no growth of Mo"}, "°C": [100, 150, 200, 250, 300, 350, 400], "Mo in a cycle": [0, 0, 0, 0, 0, 0, 0], "Mo from the precursor alone, with no sink for its carbon": [0, 0, 0, 0, 0, 0, 0], "Mo from the precursor alone, if its residues can form solids, and its carbon graphite, with no barrier": [0, 0, 0, 0, 0, 0, 0], "C left in broken ligands by its first dose": [2.9, 2.5, 2.5, 2.6, 2.0, 1.5, 1.1], "at_400_°C_where_the_cycles_give_no_growth": {"left_on_each_nm2": {"O*": 14, "N*": 3.6}, "most_limiting_step": "NO* → NO(g), in the dose and purge of O3. Its barrier on the bare face is 2.97 eV. Made ten times faster both ways, it raises the growth a few cycles later from 0.00013 to 0.00022, the most of 2 tried that pile up no residue. Over the last 20 of 200 more cycles the mean growth is 0.0004 with that haste, and 0.00013 without."}}, "rev-vdW-DF2, if every adsorbate crowds every other": {"50 °C": "no growth of Mo, with solid MoO2 favoured", "75 to 275 °C": "no growth of Mo, with solid C favoured", "300 to 650 °C": "no growth of Mo, with solid MoO2 favoured"}}, "one_simulated_cycle": {"about": "Cycle 9 of rev-vdW-DF2's simulation at 450 °C, on each nm². Only the largest amounts are given.", "doses": [{"dose": "Mo(N(CH3)2)4", "gases_given_off_less_taken_up": {"H2(g)": 1.9, "Mo(N(CH3)2)4(g)": -0.16, "CO(g)": 0.056, "N2(g)": 0.037}, "left_after_its_purge": {"O*": 14, "N*": 7.2, "C*": 0.41, "C2*": 0.39}}, {"dose": "O3", "gases_given_off_less_taken_up": {"O2(g)": 21000000, "O3(g)": -14000000, "CO2(g)": 1.2, "NO(g)": 0.54, "N2(g)": 0.0059}, "left_after_its_purge": {"O*": 15, "N*": 6.7}}, {"dose": "H2", "gases_given_off_less_taken_up": {"H2(g)": -0.96, "H2O(g)": 0.96}, "left_after_its_purge": {"O*": 14, "N*": 6.7}}]}, "simulated_window_up_to_400_°C": {"rev-vdW-DF2": "none", "r²SCAN+rVV10": "none", "optB88-vdW": "none", "RPBE": "none", "agreement": "No functional has one.", "rev-vdW-DF2, if every adsorbate crowds every other": "none", "solids_within_a_cycle": "At 450 °C rev-vdW-DF2 favours solid MoC after Mo(N(CH3)2)4, by 0.34 eV an atom; and MoO2 after O3, by 1.62 eV an atom. The model keeps such atoms on top, for another dose to remove, so a real film may be less pure, or that solid."}}